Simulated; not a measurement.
{"formula": "Y5PSe4", "space_group": "I4/mmm", "property": "electric field gradients and quadrupole couplings", "method": {"name": "r²SCAN", "program": "dft", "known_error": "In our tests on 74 crystals, 83 quadrupole couplings of various elements lay typically 10% from the measured ones, and within 25% four times in five, though small ones can be far off."}, "notes": ["The gradients are for atoms at rest. Vzz is the tensor's principal value of largest size. A site's number counts its element's sites in the structure's order."], "caution": "Some of these results are doubtful; see the notes after them.", "structure": {"cell": {"a": 4.042, "c": 29.036}, "sites": [["Y", "2a", 0, 0, 0], ["Y", "4e", 0, 0, 0.205], ["Y", "4e", 0, 0, 0.4068], ["P", "2b", 0, 0, 0.5], ["Se", "4e", 0, 0, 0.102], ["Se", "4e", 0, 0, 0.3043]], "relaxed_in": "r²SCAN", "starting_structure": "a calculated one from the Alexandria database"}, "values": {"sites": {"Y1": {"Vzz_1e21_V_per_m2": 6.3, "asymmetry": 0.0}, "Y2": {"Vzz_1e21_V_per_m2": 1.64, "asymmetry": 0.0}, "Y3": {"Vzz_1e21_V_per_m2": -2.29, "asymmetry": 0.0}, "P": {"Vzz_1e21_V_per_m2": -1.57, "asymmetry": 0.0, "Vzz_axis": "along c (towards a neighbouring Y)"}, "Se1": {"Vzz_1e21_V_per_m2": 1.83, "asymmetry": 0.0}, "Se2": {"Vzz_1e21_V_per_m2": 1.55, "asymmetry": 0.0}}}, "ground_state": {"method": "r²SCAN", "program": "dft", "energy_above_hull_meV_per_atom": 26, "magnetic_order": "none"}, "notes_on_the_results": {"notes": ["By Löwdin's projections, P's p orbital along the axis of Vzz holds 1.37 electrons, and the two across it 1.35 each on average. These counts move charge from anions to cations, so they compare only between sites with like neighbours, and to about 0.03 electron. In our tests an imbalance of under 0.2 electron followed the gradient poorly.", "At Y1, Y2, Y3, Se1 and Se2, a coarser mesh of k-points may change the gradient by up to a quarter, or by 0.04 × 10²¹ V/m² where it is small."]}, "run_times": {"this_property": ["r²SCAN single point with electric field gradients, 2 runs (10 atoms): 11 s (1,024 k-points) and 14 s (1,600 k-points) on 16 vCPUs (AMD EPYC).", "r²SCAN single point (10 atoms, 400 k-points): 22 s on 4 vCPUs (AMD EPYC).", "Together these used 8.1 vCPU-minutes."]}}